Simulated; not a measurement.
{"formula": "CaGa4O7", "space_group": "Pmn2_1", "property": "piezoelectric response", "method": {"name": "r²SCAN, from the Berry phases and stresses of strained cells, the Born charges and the vibrations at Γ, at 0 K", "program": "dft", "known_error": "In our tests of r²SCAN on three crystals like wurtzite, d₃₃ was 2 to 20% from the measured one, and a soft crystal's coefficients, or those whose electrons' and atoms' parts largely cancel, can be much further off."}, "notes": ["The coefficients are the independent ones of one domain, in Voigt's notation, with x along a and y in the plane of a and b. e is for a held strain, and d for a free crystal. Both change sign in the inverted crystal.", "The remaining notes are on the crystal's structure and ground state.", "The gap in r²SCAN is typically 20 to 30% too narrow, by our tests."], "caution": "Some of these results are doubtful; see the notes after them.", "structure": {"cell": {"a": 13.138, "b": 5.233, "c": 4.945}, "sites": [["Ca", "2a", 0, 0.057, 0], ["Ga", "4b", 0.1176, 0.6608, 0.462], ["Ga", "4b", 0.2483, 0.1752, 0.4467], ["O", "2a", 0, 0.802, 0.3426], ["O", "4b", 0.124, 0.7597, 0.8193], ["O", "4b", 0.129, 0.3279, 0.3617], ["O", "4b", 0.23, 0.8387, 0.3195]], "relaxed_in": "r²SCAN", "starting_structure": "a calculated one from the Alexandria database"}, "values": {"largest_longitudinal_e_C_per_m2": 1.11, "largest_longitudinal_d_pC_per_N": null, "largest_shear_d_pC_per_N": null, "size_of_hydrostatic_d_pC_per_N": null, "largest_longitudinal_g_mV_m_per_N": 320, "largest_thickness_coupling_k2_percent": null, "largest_shear_thickness_coupling_k2_percent": 61.0, "largest_clamped_film_e31f_C_per_m2": 1.66, "largest_harvesting_figure_GPa": null, "e_C_per_m2": {"e15": -1.04, "e24": -0.9, "e31": -1.15, "e32": -1.36, "e33": 0.83}, "d_pC_per_N": null, "elastic_constants_GPa": {"C11": 78.9, "C12": -2.3, "C13": 6.3, "C22": 38.0, "C23": -8.5, "C33": 70.3, "C44": 5.8, "C55": 9.6, "C66": 8.9}}, "ground_state": {"method": "r²SCAN", "program": "dft", "energy_above_hull_meV_per_atom": 109, "magnetic_order": "none"}, "notes_on_the_results": {"notes": ["Strain coefficients, for a free crystal, as calculated but too unsure to count: d₁₅ = −109, d₂₄ = −156, d₃₁ = −16.3, d₃₂ = −34.7 and d₃₃ = 9.1 pC/N.", "The longitudinal e is largest in size along (x, y, z) = (0.86, 0.00, 0.52), at −1.11 C/m². Of that, +0.20 comes from the electrons with the atoms held, and −1.31 from the atoms' shifts.", "The coupling k² of a plate's longitudinal thickness vibration is too unsure to count as a result, since a strain or a vibration is so soft that a small error in its stiffness would change it by more than a quarter. A shear thickness vibration's k² is up to 61.0%, with the normal along b. Its motion is along (x, y, z) = (0.00, 0.00, 1.00), with an e of 0.90 C/m² in size and a stiffness at zero field of 5.8 GPa. The static permittivity along that normal is 10.1.", "In a film that its substrate holds in the plane, the transverse coefficient e₃₁,f, which is the charge on its faces for a stretch in the plane, is up to 1.66 C/m² in size, with the film's normal along (x, y, z) = (0.93, 0.00, 0.37). With that normal, e₃₁,f is +1.66 C/m² for a stretch along (x, y, z) = (−0.37, 0.00, 0.93), against −0.65 for one across that. Of the +1.66, −0.36 comes from the electrons with the atoms held, and +2.02 from the atoms' shifts. Its square over the permittivity is too unsure to count as a result, since a small error in the forces would change that by more than a quarter.", "The strain coefficients d are too unsure to count one by one, since together they would change by more than a quarter with C₁₁, C₂₂, … C₆₆ each 1 GPa stiffer and the vibrations stiffer by their likely error. Most of that change comes from the vibrations, the lowest of which is at 34 cm⁻¹. So stiffened, the largest longitudinal d would be 44.6 pC/N and the largest shear coefficient would be 95.2 pC/N. A plate's largest voltage coefficient g is less sensitive, and is 320 mV m/N in size, with the field along (x, y, z) = (0.00, 0.82, 0.57). The hydrostatic coefficient is too unsure to count as a result, since a small error in the forces would change it by more than a quarter. For a field along the polar axis, in whichever sense gives the larger result, the least of the three principal strain coefficients is −9.1 pC/N.", "Those oversensitive figures came out as follows: the longitudinal k² 36.3%, e₃₁,f²/ε 19.0 GPa, the largest longitudinal d 71.7 pC/N, the largest shear coefficient 156.0 pC/N and the hydrostatic coefficient 41.9 pC/N.", "The remaining notes are on the crystal's structure and ground state.", "The crystal lies 109 meV per atom above another structure of this formula, a measured one (COD 2002230) in space group C2/c."]}, "run_times": {"this_property": ["r²SCAN DFPT Γ-point phonons, permittivity and Born charges with their ground state (24 atoms, 32 k-points, further k-points of its own for the field's response): 2.2 min on 16 vCPUs (Intel Xeon).", "r²SCAN single point with Berry-phase polarisation, 7 runs (24 atoms, 50 k-points): 16 to 22 s each on 4 vCPUs (AMD EPYC), summing to 2.1 min.", "Together these used 44 vCPU-minutes."]}}